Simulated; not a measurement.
{"formula": "Se2F", "space_group": "P1", "property": "electric field gradients and quadrupole couplings", "method": {"name": "r²SCAN+rVV10", "program": "dft", "known_error": "In our tests on 74 crystals, 83 quadrupole couplings of various elements lay typically 10% from the measured ones, and within 25% four times in five, though small ones can be far off."}, "notes": ["The gradients are for atoms at rest. Vzz is the tensor's principal value of largest size. A site's number counts its element's sites in the structure's order.", "The remaining notes are on the crystal's structure and ground state.", "The gap in r²SCAN+rVV10 is typically 20 to 30% too narrow, by our tests."], "caution": "The crystal's structure or ground state is in some doubt; see the notes after the results.", "structure": {"cell": {"a": 4.724, "b": 5.588, "c": 6.202, "alpha": 113.95, "beta": 93.83, "gamma": 113.12}, "sites": [["Se", "1a", 0, 0, 0], ["Se", "1a", 0.1832, 0.7511, 0.6529], ["Se", "1a", 0.4754, 0.425, 0.17], ["Se", "1a", 0.7192, 0.2898, 0.4247], ["F", "1a", 0.2853, 0.5592, 0.8175], ["F", "1a", 1.0333, 0.8986, 0.4697]], "relaxed_in": "r²SCAN+rVV10", "starting_structure": "a calculated one from the Alexandria database"}, "values": {"sites": {"Se1": {"Vzz_1e21_V_per_m2": -65.6, "asymmetry": 0.24}, "Se2": {"Vzz_1e21_V_per_m2": 45.8, "asymmetry": 0.74}, "Se3": {"Vzz_1e21_V_per_m2": -65.9, "asymmetry": 0.32}, "Se4": {"Vzz_1e21_V_per_m2": -58.6, "asymmetry": 0.5}, "F1": {"Vzz_1e21_V_per_m2": 16.5, "asymmetry": 0.1, "Vzz_axis": "towards a neighbouring Se"}, "F2": {"Vzz_1e21_V_per_m2": 16.1, "asymmetry": 0.12, "Vzz_axis": "towards a neighbouring Se"}}}, "ground_state": {"method": "r²SCAN+rVV10", "program": "dft", "energy_above_hull_meV_per_atom": 96, "magnetic_order": "none"}, "notes_on_the_results": {"notes": ["By Löwdin's projections, F1's p orbital along the axis of Vzz holds 1.68 electrons, and the two across it 1.95 each on average; F2's p orbital along the axis of Vzz holds 1.68 electrons, and the two across it 1.95 each on average. These counts move charge from anions to cations, so they compare only between sites with like neighbours, and to about 0.03 electron. In our tests such counts followed large changes of a gradient, but not always those of about 10%.", "The remaining notes are on the crystal's structure and ground state.", "The crystal's relaxation moved far from the starting structure."]}, "run_times": {"this_property": ["r²SCAN+rVV10 single point with electric field gradients (6 atoms, 294 k-points): 12 s on 16 vCPUs (AMD EPYC).", "r²SCAN+rVV10 single point (6 atoms, 294 k-points): 16 s on 16 vCPUs (AMD EPYC).", "Together these used 7.5 vCPU-minutes."]}}